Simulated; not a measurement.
{"formula": "Cs3PbHg2Cl9", "space_group": "P-3m1", "property": "electric field gradients and quadrupole couplings", "method": {"name": "r²SCAN+rVV10", "program": "dft", "known_error": "These runs use's own PAW data, which differ from the ground state's."}, "notes": ["The gradients are for atoms at rest. Vzz is the tensor's principal value of largest size. A coupling is the size of eQVzz/h, for the isotope's tabulated quadrupole moment Q (Stone, IAEA, INDC(NDS)-0833, 2021). A site's number counts its element's sites in the structure's order.", "Spin–orbit coupling is left out, which can move the gradients at and beside Pb and Hg. In our tests it moved some heavy elements' by next to nothing, and Bi's in Bi₂Se₃ by over half.", "We haven't compared a gradient at Pb and Hg with measurement, so the known error doesn't cover it."], "caution": "The crystal's structure or ground state is in some doubt; see the notes after the results.", "values": {"sites": {"Cs1": {"Vzz_1e21_V_per_m2": 0.49, "asymmetry": 0.0, "isotope": "133Cs", "quadrupole_coupling_size_MHz": 0.04, "highest_NQR_line_MHz": 0.009}, "Cs2": {"Vzz_1e21_V_per_m2": -0.124, "asymmetry": 0.0, "isotope": "133Cs", "quadrupole_coupling_size_MHz": 0.01, "highest_NQR_line_MHz": 0.002}, "Pb": {"Vzz_1e21_V_per_m2": 0.72, "asymmetry": 0.0}, "Hg": {"Vzz_1e21_V_per_m2": 0.6, "asymmetry": 0.0, "Vzz_axis": "along c", "isotope": "201Hg", "quadrupole_coupling_size_MHz": 5.6, "highest_NQR_line_MHz": 2.8}, "Cl1": {"Vzz_1e21_V_per_m2": 16.8, "asymmetry": 0.01, "isotope": "35Cl", "quadrupole_coupling_size_MHz": 33.1, "highest_NQR_line_MHz": 16.6}, "Cl2": {"Vzz_1e21_V_per_m2": 12.5, "asymmetry": 0.01, "isotope": "35Cl", "quadrupole_coupling_size_MHz": 24.6, "highest_NQR_line_MHz": 12.3}}}, "structure": {"cell": {"a": 7.611, "c": 9.339}, "sites": [["Cs", "1a", 0, 0, 0], ["Cs", "2d", "1/3", "2/3", 0.3282], ["Pb", "1b", 0, 0, 0.5], ["Hg", "2d", "1/3", "2/3", 0.8422], ["Cl", "3e", 0.5, 0, 0], ["Cl", "6i", 0.1718, 0.8282, 0.6749]], "relaxed_in": "r²SCAN+rVV10", "starting_structure": "a calculated one from the Alexandria database"}, "ground_state": {"method": "r²SCAN+rVV10", "program": "dft", "energy_above_hull_meV_per_atom": 7, "magnetic_order": "none"}, "notes_on_the_results": {"notes": ["The remaining notes are on the crystal's structure and ground state.", "Spin–orbit coupling narrows the gap in r²SCAN+rVV10 little, if at all. In our tests on such compounds of Pb, Bi or Po, that gap was typically 20 to 30% narrower than HSE06's, which may itself be too wide."]}, "run_times": {"this_property": ["r²SCAN+rVV10 single point with electric field gradients (15 atoms, 100 k-points): 51 s on 4 vCPUs (Intel Xeon)."]}}